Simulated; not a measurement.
{"formula": "Nd2AlO3N", "space_group": "I4mm", "property": "electronic permittivity and Born charges", "method": {"name": "HSE06 perturbation theory, with the ions held, on the structure from r²SCAN", "program": "our DFT code", "known_error": "In our tests of HSE06 on 19 crystals without moments, the electronic permittivity was typically 2% from the measured one, and at worst 35% too low, but no tested crystal had 4f in the core."}, "notes": ["The indices and the reflectance, at normal incidence, hold well below the gap and above the vibrations, and the polarisability is by Clausius and Mossotti's relation. A single permittivity is a mean over directions, and the single index and the reflectance follow from the mean electronic permittivity. The principal indices are listed lowest first, and the birefringence is their spread.", "Tensors have x along a and y in the plane of a and b, and a Born tensor is that of the atom at its site's listed position, with a row for each direction of the field. An element's sites are numbered in the structure's order.", "The structure's stability wasn't tested in HSE06.", "The remaining notes are on the crystal's structure and ground state.", "Nd is calculated as trivalent, with its 4f electrons held in the core, so their moment and levels are left out. Its PAW file is pslibrary's, regenerated with an added f projector that was set by agreement with VASP.", "The gap in r²SCAN is typically 20 to 30% too narrow, by our tests."], "caution": "Some of these results are doubtful; see the notes after them.", "values": {"electronic_permittivity": 5.11, "refractive_index": 2.26, "principal_refractive_indices": [2.245, 2.267, 2.267], "birefringence": 0.022, "reflectance_below_the_gap": 0.149, "electronic_polarisability_Å3_per_formula_unit": 11.9, "electronic_permittivity_tensor": [[5.14, 0, 0], [0, 5.14, 0], [0, 0, 5.04]], "born_charges_e": [{"site": "Nd1", "mean": 3.95, "tensor": [[3.61, 0, 0], [0, 3.61, 0], [0, 0, 4.62]]}, {"site": "Nd2", "mean": 3.99, "tensor": [[4.15, 0, 0], [0, 4.15, 0], [0, 0, 3.65]]}, {"site": "Al", "mean": 3.07, "tensor": [[2.88, 0, 0], [0, 2.88, 0], [0, 0, 3.45]]}, {"site": "O1", "mean": -2.61, "tensor": [[-2.49, 0, 0], [0, -2.49, 0], [0, 0, -2.86]]}, {"site": "O2", "mean": -2.52, "tensor": [[-2.54, 0, 0], [0, -2.24, 0], [0, 0, -2.79]]}, {"site": "N", "mean": -3.35, "tensor": [[-3.38, 0, 0], [0, -3.38, 0], [0, 0, -3.28]]}]}, "structure": {"cell": {"a": 3.711, "c": 12.541}, "sites": [["Nd", "2a", 0, 0, 0], ["Nd", "2a", 0, 0, 0.2881], ["Al", "2a", 0, 0, 0.6504], ["O", "2a", 0, 0, 0.4788], ["O", "4b", 0, 0.5, 0.1382], ["N", "2a", 0, 0, 0.811]], "relaxed_in": "r²SCAN", "starting_structure": "a measured one from the Crystallography Open Database"}, "ground_state": {"method": "r²SCAN", "program": "our DFT code", "energy_above_hull_meV_per_atom": 22, "magnetic_order_without_4f_moments": "none"}, "notes_on_the_results": {"notes": ["Where the gap without exact exchange is narrow or closed, as it is here, HSE06's electronic permittivity can be far off."]}, "run_times": {"this_property": ["Our DFT code, HSE06 single point (7 atoms, 100 k-points): 29 s on 16 vCPUs (AMD EPYC).", "Our DFT code, HSE06 DFPT permittivity and Born charges with their ground state (7 atoms, 100 k-points, 240-point k-mesh for the field's response in a reduced basis, 480-point k-mesh for the sum of the electric susceptibility, 4×4×4 k-mesh for the exact exchange in that response): 7.0 min on 32 vCPUs (Intel Xeon).", "Together these used 3.8 vCPU-hours."]}}